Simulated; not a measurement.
{"formula": "TiIrGe", "space_group": "P-62c", "property": "Mössbauer parameters", "of": {"nucleus": "193Ir"}, "method": {"name": "r²SCAN", "program": "dft", "known_error": "These runs use's own PAW data, which differ from the ground state's."}, "notes": ["Spin–orbit coupling is left out, which can move the gradients at and beside Ir. In our tests it moved some heavy elements' by next to nothing, and Bi's in Bi₂Se₃ by over half."], "structure": {"cell": {"a": 6.859, "c": 6.826}, "sites": [["Ti", "6h", 0.0288, 0.4045, 0.25], ["Ir", "2b", 0, 0, 0.25], ["Ir", "4f", "1/3", "2/3", 0.54], ["Ge", "6g", 0.7228, 0, 0]], "relaxed_in": "r²SCAN", "starting_structure": "a calculated one from the Alexandria database"}, "values": {"sites": {"Ir1": {"isomer_shift_mm_per_s": 0.83, "quadrupole_splitting_mm_per_s": 3.54, "Vzz_1e21_V_per_m2": 23.0, "asymmetry": 0, "Vzz_axis": "along c"}, "Ir2": {"isomer_shift_mm_per_s": 0.84, "quadrupole_splitting_mm_per_s": 1.03, "Vzz_1e21_V_per_m2": 6.71, "asymmetry": 0, "Vzz_axis": "along c"}}, "mean_isomer_shift_mm_per_s": 0.83}, "ground_state": {"method": "r²SCAN", "program": "dft", "energy_above_hull_meV_per_atom": 0, "magnetic_order": "none"}, "notes_on_the_results": {"notes": ["The parameters are for atoms at rest. Velocities are for the γ ray of 73 keV. The splitting has the sign of eQVzz, for the ground level's tabulated quadrupole moment Q of +751 mb (Stone, IAEA, INDC(NDS)-0833, 2021). A site's number counts its element's sites in the structure's order.", "By Löwdin's projections in the DFT code, Ir1's d orbitals hold 8.03 electrons, and dxy + dx²−y² − (dxz + dyz)/2 − dz² is −0.02, with z along the axis of Vzz; Ir2's d orbitals hold 8.04 electrons, and dxy + dx²−y² − (dxz + dyz)/2 − dz² is +0.01, with z along the axis of Vzz. These counts move charge from anions to cations, so they compare only between sites with like neighbours, and to about 0.03 electron. A positive imbalance makes Vzz more positive, but uneven p orbitals, which aren't counted, often outweigh it.", "The isomer shift is against Ir metal, from the density at the nucleus by a straight line that is fitted to the measured shifts of 7 sites. So few sites make the known error itself unsure, and five of them are complex ions, which we calculated in salts of our own choice."]}, "run_times": {"this_property": ["r²SCAN single point with electric field gradients (18 atoms, 10×10×10 k-mesh): 4.3 min on 4 vCPUs (Intel Xeon).", "r²SCAN single point with electric field gradients on a coarser k-mesh as a check (18 atoms, 392 k-points): 58 s on 4 vCPUs (Intel Xeon).", "r²SCAN single point (18 atoms, 392 k-points): 1.7 min on 4 vCPUs (Intel Xeon).", "Together these used 28 vCPU-minutes."]}}